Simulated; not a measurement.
{"formula": "CoCr2Se4", "space_group": "Fd-3m", "property": "band gap", "method": {"name": "HSE06, without phonons or spin–orbit coupling", "program": "dft", "known_error": "In our tests on 44 magnetic insulators of 3d metals, HSE06 missed the measured gap, mostly an edge of absorption, by 0.7 eV on average, and was usually too wide."}, "notes": ["The least direct gap is taken within one spin.", "HSE06 can open a false gap in a magnetic chalcogenide, pnictide or intermetallic compound of V, Cr, Fe, Co or Ni that is really a metal, or make a real gap far too wide: in one of our tests three times the measured one.", "The remaining notes are on the crystal's structure and ground state.", "r²SCAN's large moments can open a gap in a chalcogenide or pnictide of Fe, Co or Ni that is really a metal, as FeSe is, though a real gap may also be over twice as wide.", "r²SCAN can choose the wrong magnetic order, or give one to a crystal that really has none."], "structure": {"origin_choice": 2, "cell": {"a": 10.451}, "sites": [["Co", "8a", 0.125, 0.125, 0.125], ["Cr", "16d", 0.5, 0.5, 0.5], ["Se", "32e", 0.2581, 0.2581, 0.2581]], "relaxed_in": "r²SCAN", "starting_structure": "a calculated one from the Alexandria database"}, "values": {"band_gap_eV": 1.08, "gap_type": "between opposite spins", "valence_top_at": "Γ", "conduction_bottom_at": "X", "least_direct_gap_eV": 1.63, "least_direct_gap_at": "Γ"}, "ground_state": {"method": "r²SCAN", "program": "dft", "energy_above_hull_meV_per_atom": 0, "band_gap_eV": 0.33, "magnetic_order": "ferrimagnetic"}, "notes_on_the_results": {"notes": ["The valence top is in the minority spin, and the conduction bottom in the other."]}, "run_times": {"this_property": ["HSE06 single point with band energies (14 atoms, 3×3×3 k-mesh, bands at 4 k-points, spin-polarised): 33 s on 16 vCPUs (AMD EPYC)."]}}